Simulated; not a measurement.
{"material": "amorphous B₆₄N₂₉H₇ at 3.092 g/cm³", "family": "covalent amorphous films", "design": {"base": "B", "second": "N", "second_percent": 29, "third": "H", "third_percent": 7, "fourth": null, "fourth_percent": 0, "packing": 103}, "nominal_atomic_percent": {"B": 64.0, "H": 7.0, "N": 29.0}, "method": "One cell of this glass, which learned potentials quenched from the melt and DFT then relaxed. One cell's values scatter about the glass's. Springs hindered gas molecules from forming while it was hot, and where there is Si they also hinder any O from bonding to C or H. The density is an input. So fast a quench leaves far more dangling bonds than a real film has, and the composition may really crystallise or unmix. VASP then calculated the cells in r²SCAN+rVV10 at one k-point, without spin. A cell counts as relaxed if no force is over 0.15 eV/Å. A learned potential proposes how the ions follow a strain or a field, and directions in which it slides are pinned. That can leave one cell's modulus a fifth too high. The moduli are Voigt's averages, an upper bound. Neighbours are counted within 0.4 Å of the sum of their covalent radii but not across four-membered rings, and their means are over the atoms other than hydrogen. The mean bond length averages each kind of bond's median, and leaves out bonds to hydrogen. The formation energy is from the elements' crystals and molecules, whose runs had their own cutoff and k-meshes, with no correction. The electrons' responses are plain r²SCAN's. The spectrum is of independent electrons on a finer mesh, with the empty bands raised by HSE06's shift. The index is at 633 nm, from ε∞ in a finite field, with that spectrum's dispersion. A defect's absorption can pull a cell's index below √ε∞.", "check_against_measurements": {"summary": "Against measurements on deposited films, at their measured densities, this method's mean error, and its root-mean-square error in a change, were: Young's modulus 15% high and 31% (9 cases, and 4 with no value); index 31% high and 76% (10 cases, and 7 with no value); dielectric constant κ 4% low and 23% (13 cases, and 1 with no value). Over amorphous materials of all sorts, they were 1% high and 2% for 50 bond lengths, and 1% high and 13% for 53 coordination numbers. The index did no better than predicting no change. No formation energy or thermal conductivity was compared.", "properties": {"Young's modulus": {"bar": "missed, with an error in a change of 31%, against a bar of 22% and 143% for predicting no change", "least_change_taken_as_resolved": "37%"}, "dielectric constant κ": {"bar": "missed, with an error in a change of 23%, against a bar of 15% and 40% for predicting no change", "least_change_taken_as_resolved": "27%"}, "mean bond length": {"bar": "missed, with an error in a change of 2.7% among films, against a bar of 2% and 22% for predicting no change", "least_change_taken_as_resolved": "4%"}, "mean coordination number": {"bar": "missed, with an error in a change of 13% (15% among films), against a bar of 10% and 69% for predicting no change", "least_change_taken_as_resolved": "17%"}}, "failed": {"refractive index": "an error in a change of 76%, against a bar of 3.5% and 18% for predicting no change"}}, "atoms_in_the_cell": {"B": 69, "H": 8, "N": 31}, "density_g_per_cm3": 3.092, "youngs_modulus_gpa": 585.284, "mean_coordination": 4.75, "mean_bond_length_angstrom": 1.63, "formation_energy_ev_per_atom": -0.322, "pressure_gpa": 27.927, "bulk_modulus_gpa": 352.021, "shear_modulus_gpa": 239.303, "hse06_gap_between_levels_at_gamma_ev": 1.141, "failures": ["It gave no response to a field. Its ε∞ was very uneven or far too large, as a level in the gap can make it, and is left out."], "structure_from_the_learned_potential": {"cubic_cell_side_angstrom": 8.609, "positions_angstrom": {"B": [[8.499, 5.069, 5.868], [4.767, 3.847, 1.929], [4.319, 7.5, 4.881], [1.138, 2.231, 3.875], [5.227, 0.235, 5.618], [4.578, 6.471, 0.103], [3.145, 6.629, 4.221], [5.253, 2.024, 3.826], [7.44, 8.203, 6.626], [3.222, 0.961, 4.521], [0.091, 7.292, 1.062], [3.312, 3.422, 3.996], [6.613, 2.023, 2.338], [0.867, 4.72, 8.411], [1.119, 7.668, 6.306], [7.263, 1.197, 4.792], [6.4, 3.982, 6.186], [7.718, 0.943, 0.602], [1.918, 3.769, 6.053], [6.306, 6.386, 5.598], [1.111, 4.642, 3.68], [4.783, 6.584, 1.799], [0.687, 8.124, 2.636], [5.154, 4.105, 7.591], [1.679, 2.37, 8.052], [1.858, 5.889, 0.942], [7.848, 5.111, 1.813], [3.571, 6.36, 5.861], [3.487, 5.507, 3.237], [6.285, 1.643, 7.285], [3.283, 7.039, 1.096], [3.29, 8.18, 3.743], [7.668, 5.864, 3.696], [4.262, 4.879, 6.003], [5.445, 7.712, 7.82], [5.548, 4.648, 3.732], [2.537, 7.128, 6.886], [0.377, 1.758, 7.22], [3.025, 0.139, 0.942], [5.679, 7.931, 2.13], [1.441, 0.614, 1.174], [6.107, 7.059, 0.845], [4.022, 8.224, 2.31], [5.393, 0.8, 2.501], [0.919, 8.142, 4.736], [6.53, 7.924, 3.557], [1.359, 0.669, 6.007], [1.103, 6.648, 2.253], [3.339, 3.618, 8.253], [6.22, 0.283, 0.839], [8.246, 7.465, 5.413], [3.938, 0.987, 8.287], [8.068, 8.511, 3.971], [0.249, 0.018, 7.408], [0.969, 2.286, 5.722], [2.534, 4.536, 1.693], [1.911, 6.36, 5.339], [7.611, 3.514, 3.989], [0.312, 1.144, 4.672], [2.824, 6.226, 8.244], [7.188, 3.441, 0.105], [1.861, 7.4, 3.637], [0.286, 1.01, 2.871], [7.266, 5.855, 7.908], [4.13, 2.469, 6.199], [4.08, 7.844, 6.538], [0.304, 2.909, 1.727], [4.055, 5.206, 7.7], [3.457, 7.863, 8.115]], "H": [[3.718, 1.198, 0.979], [7.047, 6.813, 3.136], [0.534, 6.402, 7.276], [2.599, 0.795, 5.729], [5.461, 2.452, 0.733], [2.381, 2.469, 1.389], [8.243, 3.004, 6.007], [2.853, 1.796, 2.78]], "N": [[6.737, 2.283, 3.916], [5.471, 2.882, 6.756], [6.57, 0.751, 6.086], [1.484, 2.154, 1.011], [4.697, 3.349, 3.417], [5.734, 7.507, 4.724], [3.333, 2.117, 7.58], [4.498, 1.453, 5.078], [0.032, 5.497, 7.369], [3.512, 3.696, 1.12], [0.329, 8.568, 0.318], [6.953, 4.645, 3.2], [7.451, 6.341, 0.821], [2.618, 2.104, 3.723], [0.409, 3.364, 3.311], [7.991, 1.715, 1.9], [4.756, 5.322, 2.576], [2.508, 4.456, 3.167], [6.546, 6.96, 7.046], [7.717, 3.814, 5.533], [0.263, 5.63, 2.869], [7.541, 2.059, 8.056], [5.42, 0.694, 8.21], [6.019, 3.102, 1.289], [1.252, 4.98, 5.249], [8.384, 4.037, 0.86], [3.384, 3.668, 5.538], [7.722, 6.128, 5.134], [1.853, 3.84, 7.69], [6.589, 4.503, 7.753], [5.591, 5.0, 5.299]]}}, "structure_relaxed_by_dft": {"cubic_cell_side_angstrom": 8.609, "positions_angstrom": {"B": [[8.48, 5.076, 5.862], [4.74, 3.831, 1.935], [4.27, 7.526, 4.892], [1.155, 2.249, 3.907], [5.247, 0.222, 5.667], [4.618, 6.443, 0.109], [3.131, 6.625, 4.226], [5.249, 2.018, 3.848], [7.468, 8.194, 6.617], [3.252, 0.945, 4.484], [0.139, 7.239, 1.017], [3.31, 3.409, 4.002], [6.609, 2.013, 2.305], [0.867, 4.733, 8.403], [1.12, 7.665, 6.319], [7.272, 1.246, 4.848], [6.379, 3.989, 6.183], [7.734, 0.934, 0.597], [1.901, 3.77, 6.051], [6.289, 6.383, 5.609], [1.105, 4.641, 3.688], [4.776, 6.576, 1.797], [0.771, 8.132, 2.654], [5.16, 4.123, 7.607], [1.675, 2.355, 8.025], [1.832, 5.873, 0.936], [7.846, 5.099, 1.8], [3.55, 6.344, 5.826], [3.478, 5.513, 3.239], [6.271, 1.654, 7.301], [3.281, 7.048, 1.024], [3.293, 8.159, 3.695], [7.648, 5.865, 3.682], [4.232, 4.903, 6.032], [5.406, 7.682, 7.716], [5.537, 4.64, 3.743], [2.499, 7.033, 6.908], [0.345, 1.728, 7.241], [3.015, 0.148, 0.998], [5.666, 7.914, 2.116], [1.455, 0.643, 1.206], [6.114, 7.04, 0.833], [3.998, 8.175, 2.266], [5.435, 0.775, 2.55], [0.938, 8.053, 4.731], [6.497, 7.96, 3.601], [1.405, 0.636, 5.951], [1.111, 6.637, 2.247], [3.339, 3.657, 8.267], [6.226, 0.282, 0.826], [8.218, 7.464, 5.38], [3.932, 0.972, 8.301], [8.057, 8.527, 3.988], [0.321, 0.005, 7.425], [0.928, 2.237, 5.687], [2.516, 4.535, 1.713], [1.911, 6.349, 5.379], [7.607, 3.51, 3.986], [0.323, 1.128, 4.655], [2.797, 6.15, 8.234], [7.188, 3.438, 0.099], [1.876, 7.383, 3.594], [0.239, 0.983, 2.86], [7.27, 5.843, 7.895], [4.111, 2.468, 6.214], [4.101, 7.796, 6.572], [0.314, 2.914, 1.715], [4.055, 5.171, 7.77], [3.351, 7.925, 8.119]], "H": [[3.756, 1.254, 0.938], [7.027, 6.846, 3.091], [0.548, 6.37, 7.299], [2.621, 0.785, 5.762], [5.435, 2.458, 0.705], [2.395, 2.514, 1.339], [8.182, 3.032, 6.014], [2.828, 1.797, 2.75]], "N": [[6.743, 2.28, 3.928], [5.455, 2.88, 6.769], [6.589, 0.769, 6.108], [1.491, 2.159, 1.008], [4.694, 3.337, 3.429], [5.701, 7.542, 4.752], [3.31, 2.121, 7.585], [4.506, 1.438, 5.093], [0.018, 5.491, 7.357], [3.477, 3.682, 1.139], [0.348, 8.562, 0.344], [6.942, 4.64, 3.204], [7.463, 6.33, 0.823], [2.623, 2.081, 3.709], [0.416, 3.355, 3.313], [8.002, 1.726, 1.897], [4.753, 5.317, 2.582], [2.499, 4.451, 3.187], [6.577, 6.949, 7.048], [7.702, 3.824, 5.532], [0.251, 5.633, 2.874], [7.543, 2.065, 8.056], [5.421, 0.7, 8.221], [5.995, 3.086, 1.29], [1.231, 4.975, 5.25], [8.378, 4.038, 0.861], [3.358, 3.65, 5.543], [7.696, 6.136, 5.111], [1.828, 3.825, 7.679], [6.6, 4.494, 7.743], [5.579, 4.991, 5.305]]}}, "run_times": ["melt and quenches on learned NEPs in LAMMPS, and an anneal on PET-MAD-S 1.6, 6 runs (106 to 108 atoms): 8,154 to 8,608 s each on 4 vCPUs (AMD EPYC).", "r²SCAN+rVV10 relaxation in VASP, 6 runs (106 to 108 atoms): 269 to 568 s each on 16 vCPUs (AMD EPYC, Intel Xeon).", "r²SCAN response to a field in VASP, 3 runs (106 to 108 atoms): 543 to 676 s each on 16 vCPUs (AMD EPYC, Intel Xeon).", "a step, with no result: 2,624 s on 16 vCPUs (AMD EPYC).", "r²SCAN+rVV10 elastic constants in VASP, 5 runs (106 to 108 atoms): 422 to 937 s each on 16 vCPUs (AMD EPYC, Intel Xeon).", "HSE06 levels in VASP, 4 runs (106 to 108 atoms): 48 to 95 s each on 16 vCPUs (AMD EPYC, Intel Xeon).", "r²SCAN optical spectrum in VASP, 4 runs (106 to 108 atoms): 218 to 248 s each on 16 vCPUs (AMD EPYC, Intel Xeon).", "r²SCAN+rVV10 force constants in VASP, 2 runs (108 atoms): 521 to 594 s each on 16 vCPUs (AMD EPYC, Intel Xeon).", "r²SCAN response to a field in VASP, with no result: 2,048 s on 16 vCPUs (AMD EPYC).", "r²SCAN+rVV10 elastic constants in VASP, with no result: 831 s on 16 vCPUs (AMD EPYC)."]}